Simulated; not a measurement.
{"property": "core-level binding energies and their shifts (XPS)", "surface": "hydroxylated MgO(111), with 13.1 bridging OH per nm²", "species": "GaMe3 (trimethylgallium), adsorbed whole. Its Ga is bonded to 1 O of the surface.", "structure_from": "r²SCAN+rVV10 in our DFT code relaxed it, after a search with a learned potential. It's the lowest structure found in which the adsorbate stays whole, and its reactions, which may lead lower, weren't searched for. In that functional it lies at -1.09 eV from the clean slab and the free adsorbate.", "series": ["Core levels after adsorption of the compounds MMe3 on hydroxylated MgO(111), with 13.1 bridging OH per nm², changing the central atom M", "Core levels after adsorption of GaMe3 on hydroxylated crystalline oxides, changing the oxide"], "slab": "The slab was cut from the bulk crystal, with 3 layers of Mg, of which the lowest is held. Both its outer planes are of OH. Here its cell has 33 H, 48 O, 36 Mg, Ga and 3 C in all, on 0.91 nm², which makes 1.09 of the added species per nm².", "definition": "A binding energy is the energy that takes one electron out of that atom's core shell, with the other electrons relaxed and the nuclei held, as in the main line of an X-ray photoelectron spectrum (XPS). It counts from the clean face's vacuum level, with the substrate's own lines held where they are on the clean face, as spectra are aligned in practice. A measured spectrum counts from the sample's Fermi level, and so lies several eV lower, so it's the distances between the lines here, the substrate's included, that compare with one. A shift is this line less the other, so that a positive one is a higher binding energy. Its initial-state part is the change in the depth of the shell's Kohn–Sham level without a hole, and its final-state part is the rest, which is negative where the hole is better screened. Satellites, multiplets and vibrations are left out.", "method": "Plane-wave PAW DFT in VASP 6.6.1, in r²SCAN, HSE06 and PBEsol, all on that one structure, with a cutoff of 450 eV, real-space projectors, Gaussian smearing of 0.05 eV, the Γ point, and the Coulomb kernel cut off across the vacuum. The PAW files are H, O, Mg_GW, Ga_d and C. Each energy is the difference of two self-consistent total energies, with and without the hole (ΔSCF). The hole is spherical and has no spin, and the rest of the core is frozen. The runs have no spin. The electron leaves the slab. Our own classical correction turns the thin slab, with a hole in every cell, into a thick solid with one hole. It treats the hole as a charge in a layered dielectric (after Komsa and Pasquarello, Phys. Rev. Lett. 110, 095505, 2013), whose permittivity is the slab's own answer to a field in r²SCAN. With a hole the bands' fillings are held, with few or no empty bands, so VASP's warnings of too few bands and of their order are expected. The energy is minimised until a step gains under 3 meV, or for at most 16 steps (twice, if those still gain over 30), in PBEsol from the ground state's orbitals, and then in each other functional from the last one's. That aims at the state which grows out of the ground state, though where the hole pulls an empty level down, electrons can drift into it. Charges are Bader's, from critic2, and count the hole's own. They're only a rough guide to a shift, since a hole makes its atom's basin swell, and the border between two atoms of one element moves easily. So a species' gain of Bader electrons overstates what the hole draws from the slab, most of all where its atom is bonded to the surface. A bond here is a distance within about 0.4 Å of the sum of two covalent radii.", "scale": "The calculation gives only differences, so each functional is made to match one measured line of each element, which no shift depends on: Ga 2p3/2 at 1116.4 eV from the Fermi level in gallium (as given by the X-Ray Data Booklet), with HSE06 made to match r²SCAN on GaMe3 gas instead; C 1s at 290.84 eV in CH4 gas (as given by Wang and Chong, 2025); O 1s at 539.9 eV in H2O gas (as given by Ozaki et al., 2016); Mg 2p3/2 at 49.5 eV from the Fermi level in magnesium (as given by the X-Ray Data Booklet), with HSE06 made to match r²SCAN on MgCp2 gas instead. ", "known_errors": "Our lab check was on OH, water and small molecules on oxides, half of them on TiO₂. r²SCAN missed 14 measured shifts between two lines of one element in one sample by 0.30 eV on average, or 11% of their mean size (HSE06 by 0.31 eV and PBEsol by 0.29 eV), and by 1.1 at most, and had the right sign in 14 of the 14 of 0.2 eV or more. It missed 4 distances between lines of unlike elements by 0.34 eV on average, or 0.16% (HSE06 by 0.26 eV and PBEsol by 0.53 eV), and by 0.5 at most. That met our own marks. It had no case like this one, with such a species on this sort of substrate, so these values' errors may be larger. The scale of Ga and Mg is set in a metallic crystal, and carries over to other materials less well. On such scales r²SCAN's binding energies of gases were off from measurements by -0.1 to +0.1 eV for Sn, -1.2 to -0.3 eV for Ti, -1.1 to -0.3 eV for Cr, +0.3 to +0.4 eV for Fe and +0.2 to +0.9 eV for Co (at most 0.3%), and no other element was tested. A distance between such a line and another element's has that error too, and shifts between like compounds should be surer. On the molecules by which we chose the PAW files, r²SCAN's shifts differed on average from those of all-electron PySCF, whose whole core relaxes, by 0.04 eV for Ga (2%; 4 molecules; 0.29 eV in the final-state part alone), 0.05 eV for C (1%; 10 molecules; 0.03 eV in the final-state part alone), 0.03 eV for O (2%; 8 molecules; 0.05 eV in the final-state part alone) and 0.29 eV for Mg (12%; 4 molecules; 0.07 eV in the final-state part alone). In tests on a few insulators and semiconductors, a line moved by 0.03 eV on average and 0.16 at most with the holes twice as far apart, at the same coverage (21 holes, in PBEsol); by 0.03 eV on average and 0.10 at most with a thicker slab (9 holes, in PBEsol); by 0.01 eV on average and 0.08 at most with a finer k-mesh (15 holes, in PBEsol); by 0.03 eV on average and 0.13 at most with a cutoff of 600 eV and exact projectors (9 holes, in r²SCAN). Between our thin slabs of one compound, the distance of the substrate's own lines from each other varies by up to about 0.4 eV (0.7 in SrTiO₃). No shift of a surface species from a free molecule was checked against measurements, and such a one also has the error of the face's vacuum level. The lines are for this coverage, and include the field of the species in the other cells. In three PBEsol tests outside metals, a quarter of the coverage moved a line by 0.14 to 0.37 eV, or 14 to 27% of the species' change to the vacuum level. A line also depends on its structure: bonds 0.02 Å shorter moved one molecule's Hf 4f by 0.22 eV.", "substrate": {"about": "Its own lines are of a hole on one atom near the clean slab's middle, which is only 3 Å under its outermost atoms, moved by their initial-state shifts to the mean of that element's atoms there.", "binding_energy_eV": {"Mg 2p3/2": {"r²SCAN": 51.51, "HSE06": 51.55, "PBEsol": 51.35}, "O 1s": {"r²SCAN": 532.23, "HSE06": 532.09, "PBEsol": 532.36}}, "electronic_permittivity_in_the_slab's_middle_in_r²SCAN": 2.9, "change_of_the_vacuum_level_from_the_clean_face's_in_r²SCAN_eV": 1.61}, "lines": [{"line": "Ga 2p3/2", "atom": "Ga1", "which_is": "Ga in GaMe3, bonded to 3 C, and to O of the surface", "atoms_like_it_with_itself": 1, "bond_lengths_ang": {"C": [1.99, 2.0, 2.0], "surface O": [2.06]}, "height_over_the_clean_face's_outermost_heavy_atom_ang": 2.3, "binding_energy_eV": {"r²SCAN": 1119.64, "HSE06": 1119.62, "PBEsol": 1119.53}, "shifts": [{"from": "free GaMe3's Ga bonded to 3 C", "eV": {"r²SCAN": -3.52, "HSE06": -3.54, "PBEsol": -3.55}, "initial-state_part_in_r²SCAN_eV": -2.56, "final-state_part_in_r²SCAN_eV": -0.96}], "in_r²SCAN": {"bader_charge_without_and_with_the_hole_e": [1.37, 1.65], "species'_gain_of_bader_electrons_with_the_hole": 0.15, "correction_for_the_hole's_images_already_included_eV": 3.52}}, {"line": "C 1s", "atom": "C2", "which_is": "C in GaMe3, bonded to 3 H and Ga", "atoms_like_it_with_itself": 3, "bond_lengths_ang": {"H": [1.09, 1.1, 1.1], "Ga": [2.0]}, "height_over_the_clean_face's_outermost_heavy_atom_ang": 2.9, "binding_energy_eV": {"r²SCAN": 286.85, "HSE06": 286.83, "PBEsol": 286.93}, "shifts": [{"from": "free GaMe3's C bonded to 3 H and Ga", "eV": {"r²SCAN": -2.73, "HSE06": -2.76, "PBEsol": -2.74}, "initial-state_part_in_r²SCAN_eV": -1.83, "final-state_part_in_r²SCAN_eV": -0.9}], "in_r²SCAN": {"bader_charge_without_and_with_the_hole_e": [-0.39, -1.21], "species'_gain_of_bader_electrons_with_the_hole": 0.09, "range_of_the_like_atoms'_initial-state_shifts_from_this_one_eV": [-0.03, 0.08], "correction_for_the_hole's_images_already_included_eV": 3.58}}, {"line": "O 1s", "atom": "O3", "which_is": "surface O bonded to H and 3 Mg, and to Ga of the species", "atoms_like_it_with_itself": 1, "bond_lengths_ang": {"H": [0.98], "Mg": [2.18, 2.23, 2.26], "species Ga": [2.06]}, "hydrogen_bonds": ["donated to O, 2.20 Å from the H", "donated to O, 2.05 Å from the H"], "height_over_the_clean_face's_outermost_heavy_atom_ang": 0.3, "binding_energy_eV": {"r²SCAN": 534.47, "HSE06": 534.37, "PBEsol": 534.43}, "shifts": [{"from": "the substrate's own line", "eV": {"r²SCAN": 2.24, "HSE06": 2.28, "PBEsol": 2.07}, "initial-state_part_in_r²SCAN_eV": 2.04, "final-state_part_in_r²SCAN_eV": 0.2}], "in_r²SCAN": {"bader_charge_without_and_with_the_hole_e": [-1.44, -0.91], "correction_for_the_hole's_images_already_included_eV": 3.27}}], "agreement_of_the_functionals": {"shifts_whose_sign_they_agree_on": 3, "shifts_whose_sign_they_disagree_on": 0, "their_mean_span": "0.09 eV, or 3% of the shifts' mean size"}, "clean_face's_top_atoms'_binding_energies_in_r²SCAN_eV": ["O bonded to H and 3 Mg, 0.0 Å deep: 534.41", "O bonded to 6 Mg, 2.3 Å deep: 532.23"], "structure": {"about": "In Å, with z along the outward normal. The atoms with lines are numbered, and the rest of the species and the slab's nearest atoms follow.", "cell_ang": [[10.276, 0.0, 0.0], [-5.138, 8.899, 0.0], [0.0, 0.0, 22.0]], "atoms": ["Ga1 0.00 0.00 0.00", "C2 0.11 -1.90 0.60", "O3 0.34 0.07 -2.03", "H 0.08 -1.88 1.69", "H 1.04 -2.41 0.32", "H -0.73 -2.53 0.28", "C -1.73 0.81 0.55", "H -2.63 0.35 0.14", "H -1.80 1.90 0.40", "H -1.78 0.66 1.64", "C 1.58 1.05 0.63", "H 1.55 1.10 1.72", "H 2.53 0.59 0.37", "H 1.59 2.09 0.27", "H 1.30 0.18 -1.87", "H -2.26 1.51 -1.42", "H 0.24 -2.80 -1.42", "H 2.82 1.68 -1.39", "Mg 1.09 -1.45 -3.42", "Mg 1.09 1.62 -3.45", "Mg -1.45 0.09 -3.40", "H 0.24 2.93 -1.39", "H -2.26 -1.37 -1.37", "H 2.82 -1.50 -1.37", "H -4.88 0.11 -1.37", "O -2.29 1.56 -2.37", "O 0.24 -2.90 -2.36", "O 2.78 -1.38 -2.32", "O 2.76 1.54 -2.34", "H 2.84 4.54 -1.37", "O 1.94 0.08 -4.58", "O 0.24 3.05 -2.34", "O -2.28 -1.38 -2.32", "O -0.60 -1.38 -4.60", "O -0.60 1.55 -4.60", "H -2.34 4.50 -1.37", "O -4.89 0.08 -2.32", "O 2.81 4.52 -2.33"]}, "run_times": ["the ground state of a slab in VASP, in PBEsol and then r²SCAN and then HSE06, with its answer to a field (121 atoms): 463 s on 16 vCPUs (AMD EPYC).", "a core hole of a slab in VASP, in PBEsol and then r²SCAN and then HSE06, 3 runs (121 atoms): 324 to 403 s each on 16 vCPUs (AMD EPYC)."]}